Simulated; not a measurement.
{"formula": "Ta6O13(TeO3)2", "space_group": "P6_3/m", "property": "point defect", "of": {"defect": "C on O's site", "site": ["O", "12i", 0.057, 0.6324, 0.561]}, "method": {"name": "r²SCAN+rVV10 supercell at one k-point, searched from several starting structures in PBEsol, relaxed in VASP, given its energies by single points in our DFT code, corrected for its size, and set against HSE06's band edges", "program": "VASP 6.6.1 for the supercells' structures, with our DFT code for their energies, our DFT code for the band edges and the permittivity, and pydefect 0.10.1 for the correction", "known_error": "Twenty-four acceptors' levels were 0.26 eV from measured ones on average, and mostly too deep; formation energies were 0.5 eV off for Schottky and Frenkel pairs, nearly all in halides, and a like calculation of neutral oxygen vacancies was 0.8 eV off. All those tests but the oxygen vacancies' had VASP's energies for the supercells, and not our DFT code's. The cells weren't relaxed again in our DFT code, which would usually change the energies only slightly. A capture's relaxation and emission peak are more sensitive to that."}, "notes": ["No charge more positive than +4 was calculated, though it may reach one, so a level may be missing, and the formation energy too high. Only the nearest neighbours are listed, so longer bonds may be left out. In such a compound of Ta, HSE06's gap may be too wide as well as too narrow, and the levels' depths err with it. The edges' error also passes into the formation energies of charged states, and of those with a shallow or localised carrier.", "The remaining notes are on the crystal's structure and ground state.", "In a wide-gap oxide of Ti, V, Nb, Ta, Mo or W, the gap in r²SCAN+rVV10 is typically 0 to 15% below the measured edge of absorption, by our tests."], "values": {"host_band_gap_eV": 4.33, "stable_charges": [4, -2], "further_charges_may_be_stable": true, "transition_levels": [{"charges": "+4/-2", "above_valence_band_eV": 2.41, "below_conduction_band_eV": 1.92}], "formation_energy_with_fermi_level_at_valence_band_top_eV": {"+4": -3.83, "+3": -0.88, "+2": null, "+1": 4.39, "0": 6.38, "-1": 8.36, "-2": 10.63}, "formation_energy_with_fermi_level_in_mid_gap_eV": null, "growth_for_these_energies": {"favours_the_defect": "most", "chemical_potentials_from_elements_at_0_K_eV": {"C": -0.68, "O": -1.74}, "in_equilibrium_with": ["elemental Te", "solid Ta₂O₅ (structure by analogy)", "solid CO₂ from the Materials Project"]}, "capture_of_a_carrier": {"charge_before": -2, "captures": "hole", "zero_phonon_line_eV": 2.27, "relaxation_energy_eV": 0.79, "mean_phonon_energy_meV": 63, "huang_rhys_factor": null, "classical_barrier_to_nonradiative_capture_eV": null, "emission_peak_if_radiative_eV": 1.48, "emission_width_at_300_K_eV": 0.57}}, "structure": {"cell": {"a": 6.228, "c": 20.575}, "sites": [["Ta", "12i", 0.0015, 0.3615, 0.1588], ["Te", "4f", "1/3", "2/3", 0.5123], ["O", "4f", "1/3", "2/3", 0.1384], ["O", "4f", "1/3", "2/3", 0.6672], ["O", "6h", 0.036, 0.415, 0.25], ["O", "12i", 0.0007, 0.7536, 0.1567], ["O", "12i", 0.057, 0.6324, 0.561]], "relaxed_in": "r²SCAN+rVV10", "starting_structure": "a guess, made by putting other elements into another crystal's structure, and relaxing or resizing it with learned potentials"}, "ground_state": {"method": "r²SCAN+rVV10", "program": "our DFT code", "energy_above_hull_meV_per_atom": 0, "magnetic_order": "none"}, "notes_on_the_results": {"notes": ["Charges from +4 to −2 were calculated, in a supercell of 162 atoms whose images lie 10.8 Å apart. There, at one mean-value k-point, away from Γ, VASP relaxed 24 defect structures with PBEsol, and then, with r²SCAN+rVV10, the best at each charge that the defect held. A relaxation stops, often at its first step in the second functional, once it is predicted to gain under 4 meV more in the first or 8 meV in the second, and that gain is counted. One that runs out of steps may have up to 50 meV left. The size correction (after Kumagai and Oba) uses a static permittivity of 25 to 31 by axis. Of three sites it is on the one that is lowest at a charge of −2, by 2.15 and 2.50 eV in PBEsol. Its other charges were started only there, and on another site its levels may differ. Of the five sites that O has, only three were calculated.", "Aligned by the mean electrostatic potential, HSE06's valence-band top lies 0.56 eV below r²SCAN+rVV10's, and its conduction-band bottom 0.33 eV above r²SCAN+rVV10's, whose gap is 3.44 eV with the supercell's settings. These values leave out spin–orbit coupling, which narrows the ground state's gap by 0.05 eV. Unless it is said below, a deep level stays put while those edges move, so its depth changes by that edge's shift.", "The formation energies and levels are from single points in our DFT code with r²SCAN+rVV10, at the same k-point, on the structures that VASP relaxed: the perfect cell's and the defect's at charges of +4, +3, +2, +1, 0, −1 and −2. The elements' energies are our DFT code's too, as the chemical potentials are. The structures, the spins, the orbitals that decide which states count and the relaxation that follows a capture are VASP's. So are r²SCAN's own gap and band edges above, and the energy by which the perfect crystal traps a carrier, which therefore compares only roughly with the energies here.", "The level (+4/−2) takes more than one electron at once, but a charge between may be stable, so a negative U isn't shown.", "At a charge of −2, it has 2 Te at 2.01 Å and 1 Ta at 2.11 Å, where O had 1 Te at 1.91 Å and 1 Ta at 2.05 Å, and lies 0.3 Å off the site. At a charge of +4, it has 2 O at 1.27 to 1.37 Å, where O had 1 Te at 1.91 Å and 1 Ta at 2.05 Å (of which 1 Ta is now 2.42 Å away and 1 Te is now 2.91 Å away), and lies 1.7 Å off the site.", "At a charge of +2 it or the atoms near it can rearrange, but the best such structure that was found didn't come out stable: it has 2 O at 1.42 to 1.48 Å and 1 Ta at 2.08 Å, where O had 1 Te at 1.91 Å and 1 Ta at 2.05 Å (of which 1 Te is now 2.25 Å away), and lies 1.3 Å off the site.", "At a charge of −2 the defect can capture a hole from the valence-band top, which frees 2.27 eV. The atoms then move, by 2.7 amu^½ Å in mass-weighted distance, and give 0.79 eV to phonons, so the emission peaks at 1.48 eV. Of that relaxation, 0.16 eV is the correction for the cell's size, mostly for the ions' polarisation beyond it. The motion and its forces are only those within the cell. By the forces that set off that motion, the phonons' mean energy is 63 meV. That makes the band 0.53 eV wide at half its height in the cold, and 0.57 eV at 300 K. The classical barrier to capture and the Huang–Rhys factor are too sensitive to the small forces that were left on the initial structure to be given. Any error in HSE06's gap passes into these energies. This capture is at the level (−1/−2), 2.27 eV above the valence-band top and 2.06 eV below the conduction-band bottom. That isn't among the levels above, since the state at a charge of −1 misses being stable by 0.14 eV where it comes nearest. In that state, with one unpaired electron and 63% of the atoms' spin on one C, it has 2 Te at 2.09 to 2.13 Å and 1 Ta at 2.21 Å, where O had 1 Te at 1.91 Å and 1 Ta at 2.05 Å, and lies 0.3 Å off the site. Stiff modes rule the phonons' mean energy, so a Huang–Rhys factor made from it would be a lower bound. The hole is taken from its band's edge, though by this method it first traps itself in this crystal, by 0.63 eV, which would lower the zero-phonon line by as much. In our tests in GaN, this method's emission peaks were 0.15 to 0.9 eV too low.", "O₂ is taken as no richer than at 1000 K and 1 bar, and all else is at 0 K. With the Fermi level near enough to the valence-band top its energy is below zero, so it would form until it had pushed the Fermi level back.", "With two or more holes, this defect may have a lower structure than the search found, since the atoms around it can then bond or move in more ways than were tried. So the values that this is likeliest to change aren't given, and the others are for the structures that were found."]}, "run_times": {"this_property": ["Our DFT code, r²SCAN single point, 2 runs (54 atoms): 13 s (32 k-points) and 17 s (72 k-points) on 16 vCPUs.", "Our DFT code, r²SCAN single point with band energies, 4 runs (54 atoms): from 15 s (50 k-points, bands at 4 k-points) to 25 s (32 k-points, bands at 25 k-points) on 16 vCPUs (AMD EPYC), summing to 86 s.", "Our DFT code, HSE06 single point with band energies (54 atoms, 9 k-points, bands at 3 k-points): 2.7 min on 32 vCPUs (AMD EPYC).", "Our DFT code, r²SCAN DFPT Γ-point phonons, permittivity and Born charges with their ground state (54 atoms, 32 k-points, further k-points of its own for the field's response): 5.2 min on 16 vCPUs (AMD EPYC).", "pydefect, finite-size charge corrections, 29 runs: 2 to 4 s each on 4 vCPUs, summing to 90 s.", "Our DFT code, r²SCAN+rVV10 single point, 7 runs (162 atoms, 1 k-point): from 3.0 min to 10 min (spin-polarised, charged cell) on 4 vCPUs (Intel Xeon), summing to 36 min.", "Our DFT code, r²SCAN+rVV10 single point (162 atoms, 1 k-point, spin-polarised, charged cell): 1.8 min on 16 vCPUs (Intel Xeon).", "Our DFT code, r²SCAN+rVV10 single point with band energies (54 atoms, 50 k-points, bands at 4 k-points): 2.8 min on 4 vCPUs (Intel Xeon).", "Its runs, timed or not, include those on the perfect crystal, and any on an element, but not those behind its hull of competing phases."]}}